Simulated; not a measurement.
{"formula": "BaV2F6", "space_group": "P-31m", "property": "magnetic ordering temperature, exchange couplings and magnons", "method": {"name": "r²SCAN+U (U = 1 eV on V) fit to collinear orders' energies, with a classical Monte Carlo", "program": "The DFT code and UppASD 6.0.2", "known_error": "On oxides and fluorides with a U it was mostly too low, and came within a quarter of the measured ordering temperature for 7 of 9 in our first test but only 1 of 11 in a second, where it gave 0.1 to 2 times the measured one, and it was far too high for a ferromagnetic iodide."}, "notes": ["The couplings are from the energies of collinear orders, with the relaxed crystal held. 12 runs were made, in cells of up to 18 atoms. The k-meshes have 36 to 81 points.", "The Curie–Weiss temperature is much rougher than an ordering temperature, and can have the wrong sign where couplings compete.", "A coupling's neighbours are the number of such pairs that an atom of its first site has, on average.", "With the same couplings, quantum spins S would have mean-field and Curie–Weiss temperatures (S + 1)/S times as large as these classical ones.", "With a U the couplings and magnons may still be too strong. Classical spins order too low, which can hide that in the temperature.", "The remaining notes are on the crystal's structure and ground state.", "In our tests on five chlorides and bromides, the gap in r²SCAN with a U was up to 1.5 eV too narrow. We have tested no fluoride, whose gap may be several eV too narrow.", "r²SCAN+U can choose the wrong magnetic order, or give one to a crystal that really has none."], "caution": "Some of these results are doubtful; see the notes after them.", "structure": {"cell": {"a": 5.463, "c": 5.656}, "sites": [["Ba", "1a", 0, 0, 0], ["V", "2d", "1/3", "2/3", 0.5], ["F", "6k", 0.3648, 0, 0.2957]], "relaxed_in": "r²SCAN+U (U = 1 eV on V)", "starting_structure": "a calculated one from the Alexandria database"}, "values": {"neel_temperature_K": 30, "mean_field_temperature_K": 85, "curie_weiss_temperature_K": -86, "model_keeps_the_order": true, "magnon_bandwidth_meV": 15, "fastest_magnon_speed_km_per_s": 5.0, "mean_spins_with_what_they_induce_μB": {"V": 3.0}, "chief_couplings": [{"pair": "V–V", "distance_Å": 3.15, "neighbours": 3, "spins": "opposed", "J_meV": -7.39}, {"pair": "V–V", "distance_Å": 5.46, "neighbours": 6, "spins": "parallel", "J_meV": -0.02}]}, "ground_state": {"method": "r²SCAN+U", "program": "dft", "energy_above_hull_meV_per_atom": 27, "magnetic_order": "antiferromagnetic"}, "notes_on_the_results": {"notes": ["They are fitted to E = −Σ J e·e over pairs of unit vectors, so a positive J favours parallel spins. There are 5 couplings, out to 6.5 Å, which take in those of longer bonds. Of the couplings, 3 are too small to tell from none, and taken as none. The fit misses the energies by 0.02 meV per spin, where those energies span 22 meV per spin.", "All of one atom's couplings add up to: V +22.0 meV. In such a sum each counts as positive where it favours this order. In the model, parallel spins lie 22 meV per spin above this order, with the structure held.", "In the model this order is stable against every small turn, so no spiral, canting or other order lies lower.", "In one direction its order has next to no stiffness, since its layers or chains are hardly coupled or since couplings cancel, and a lone layer or chain of such spins never quite orders. So the Monte Carlo's figure is only an estimate: the temperature at which the order spreads across the finite sample that was simulated, or across one of its layers. Whether and where the real crystal orders would depend on its anisotropy and on quantum fluctuations, which are left out.", "The magnons are from linear spin-wave theory without anisotropy. The long waves' speed in the slowest direction couldn't be settled."]}, "run_times": {"this_property": ["r²SCAN+U single point, 12 runs (spin-polarised): from 9 s (9 atoms, 81 k-points) to 39 s (18 atoms, 36 k-points) on 4 vCPUs (AMD EPYC), summing to 3.2 min.", "UppASD, classical Heisenberg Monte Carlo temperature scan with the model's ground state and spin waves (2 spins and 9 couplings per cell, supercells of some thousands of spins): 32 s on 16 vCPUs (AMD EPYC).", "Together these used 21 vCPU-minutes."]}}